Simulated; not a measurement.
{"material": "CoPt₃ on ZnO(0001)", "family": "contacts to zinc oxide and gallium oxide", "design": {"semiconductor": "ZnO", "face": "(0001)", "contact": "CoPt3"}, "name": "CoPt₃ on ZnO(0001)", "semiconductor": "ZnO", "semiconductor_face": "(0001)", "contact": "CoPt3", "contact_structure": "relaxed from COD 1524398", "contact_space_group": "Pm-3m", "spin": "collinear, started from parallel moments", "terminating_element": null, "segregated_element": null, "method": "Periodic cells of alternating semiconductor and contact, each with two interfaces and its own orientation of the contact, which takes the strain. The learned potential PET-MAD chose each cell's endings and arrangement. Our DFT code then relaxed all but the semiconductor's middle in r²SCAN (PAW, 480 eV). A barrier joins r²SCAN's Fermi level to the bulk's HSE06 band edges through the electrostatic potential in that middle, with spin–orbit coupling in the valence edge. It is the named face's, and the interface energy is the mean of that face's and the opposite one's. The interface energy is against the bulk semiconductor and the strained contact, whose strain energy is r²SCAN's, at the chemical potentials given, which are in the middle of any range that is left free, and against the pure element for any added atoms. What any stress in that crystal adds to their difference is taken out. The comparison with measurements doesn't test that strain energy. The interface energy with no reservoir has each cell at the potentials that favour it least, of those that the two crystals allow. A relaxation has settled once its forces are under 0.12 eV/Å and the next step promises under 0.03 eV, or once they are under 0.35 eV/Å and two steps have gained under 0.03 eV.", "check_against_measurements": {"summary": "This method failed its comparison with measurements on such contacts. Against published electron barriers of 28 contacts on ZnO and β-Ga₂O₃, it was 0.57 eV off (root mean square), and 0.28 eV too low on average. The difference between two contacts was 0.75 eV off, which is worse than the 0.25 eV of predicting none, as it makes barriers vary with the metal far more than measured ones do. Compounds and interface energies are unchecked. That comparison came before the search was made to favour stoichiometric faces, and a rerun of most of its cases was still worse than predicting none. The calculated gaps of ZnO and β-Ga₂O₃ are only 2.50 and 4.19 eV, against a measured 3.35 (as quoted in Allen's thesis, University of Canterbury, 2008) and 4.88 (as quoted by Mock et al., Physical Review B 96, 245205, 2017), so hole barriers are probably too low. So these values are this method's, and aren't known to be a real contact's.", "properties": {}}, "notes": ["on this polar face the barrier is rough, as the potential's slope in the semiconductor's middle is followed in a straight line to the face", "every interface is clean and at 0 K; the search lets the outer 3 to 4 Å of each crystal mix, which for a reactive metal can take up most or all of the contact, as that may be only 11 Å thick", "the search is short and can miss the lowest arrangement, and the barriers have no image lowering or band bending", "the k-mesh is shifted to leave out the zone's centre, so states at a band's very edge aren't sampled; a negative barrier means that the Fermi level lies in the band, and its size is rough", "VASP supplied the band edges' small steps from the k-mesh to the true extrema, and the spin–orbit shift", "in choosing the cells, any more or less O than a stoichiometric face has was priced at whichever end of the semiconductor's range of chemical potentials favours it least", "the search could add or remove outer atoms, so the element that meets the contact needn't be the one that usually ends this face"], "electron_barrier_eV": 0.87, "hole_barrier_eV": 1.63, "hse06_band_gap_eV": 2.5, "interface_energy_J_per_m2": 1.5, "interface_energy_with_no_reservoir_J_per_m2": 1.64, "values_are": "means over the cells", "cells_without_a_result": 0, "barrier_standard_error_eV": 0.19, "barrier_standard_error_is": "from the 0.27 eV by which such a contact's cells usually scatter", "chemical_potentials_against_the_elements_eV": {"Zn": -1.64, "O": -1.64, "Co": -0.28, "Pt": -0.09}, "cells": [{"contact_face": "(111)", "contact_strains_percent": [2.5, 2.5], "area_angstrom2": 27.3, "formula": "Co5O27Pt22Zn27", "electron_barrier_eV": 0.83, "hole_barrier_eV": 1.66, "interface_energy_J_per_m2": 1.38, "rough_electron_barrier_at_the_opposite_face_eV": 0.27, "k_mesh": [6, 6, 1], "largest_force_eV_per_angstrom": 0.028, "relaxation_settled": true, "thickest_mixed_layer_angstrom": 0.0, "contact_atoms": 27, "contact_atoms_over_3.6_angstrom_from_the_semiconductors": 20, "structure_from_the_learned_potential": {"lattice_angstrom": [[0.0, 5.61, 0.0], [-4.858, -2.805, 0.0], [-1.602, 0.01, 38.762]], "species": ["Pt", "Pt", "Pt", "Co", "Pt", "Pt", "Pt", "O", "O", "O", "Zn", "Zn", "Zn", "O", "O", "O", "Zn", "Zn", "Zn", "O", "O", "O", "Zn", "Zn", "Zn", "O", "O", "O", "Zn", "Zn", "Zn", "O", "O", "O", "Zn", "Zn", "Zn", "O", "O", "O", "Zn", "Zn", "Zn", "O", "O", "O", "Zn", "Zn", "Zn", "O", "O", "O", "Zn", "Zn", "Zn", "O", "O", "O", "Zn", "Zn", "Zn", "Pt", "Pt", "Pt", "Pt", "Pt", "Pt", "Pt", "Co", "Pt", "Pt", "Pt", "Co", "Pt", "Pt", "Pt", "Co", "Pt", "Pt", "Pt", "Co"], "cartesian_positions_angstrom": [[-4.149, 0.518, -14.795], [-3.944, 3.325, -14.793], [-1.613, 1.747, -14.796], [-1.62, 4.668, -14.782], [-0.713, 0.371, -12.712], [-3.203, -0.809, -12.71], [-0.935, 3.23, -12.71], [-3.224, -0.05, -10.704], [-0.048, 0.016, -10.705], [-1.577, 2.842, -10.702], [-3.236, 1.87, -10.292], [0.004, 1.869, -10.06], [-1.616, 4.675, -10.012], [-3.238, 1.872, -8.254], [-4.857, -0.933, -8.107], [-1.618, 4.677, -8.074], [-1.649, 2.781, -7.508], [-3.245, 0.04, -7.509], [-4.821, 2.792, -7.508], [-3.24, 0.009, -5.535], [0.007, -0.001, -5.534], [-1.625, 2.801, -5.535], [0.0, 1.871, -4.906], [-1.62, 4.675, -4.91], [-3.239, 1.87, -4.889], [0.0, 1.87, -2.929], [-1.619, 4.675, -2.929], [-3.239, 1.87, -2.929], [-3.239, 0.0, -2.296], [0.0, 0.0, -2.296], [-1.619, 2.805, -2.296], [-3.239, 0.0, -0.316], [0.0, 0.0, -0.316], [-1.619, 2.805, -0.316], [0.0, 1.87, 0.316], [-1.619, 4.675, 0.316], [-3.239, 1.87, 0.316], [0.0, 1.87, 2.296], [-1.619, 4.675, 2.296], [-3.239, 1.87, 2.296], [-3.239, 0.0, 2.929], [0.0, 0.0, 2.929], [-1.619, 2.805, 2.929], [-3.242, 0.0, 4.905], [0.0, 0.005, 4.906], [-1.616, 2.805, 4.905], [0.0, 1.872, 5.548], [-1.62, 4.676, 5.528], [-3.238, 1.87, 5.528], [-1.62, -0.934, 7.505], [-3.236, 1.869, 7.505], [-4.856, -0.93, 7.53], [-4.858, 2.795, 8.13], [-1.631, 2.813, 8.139], [-3.228, 0.007, 8.144], [-4.853, 2.793, 10.106], [-1.638, 2.816, 10.12], [-3.219, 0.008, 10.128], [-0.001, 1.87, 10.684], [-1.613, 4.677, 10.861], [-3.24, 1.872, 10.861], [-4.854, 1.86, 13.079], [-2.425, 3.267, 13.153], [-2.398, 0.505, 13.154], [-0.03, 1.877, 13.24], [-1.618, -0.932, 15.395], [-4.012, -2.319, 15.413], [-4.011, 0.462, 15.411], [-1.618, 1.871, 15.415], [-3.221, 1.873, 17.535], [-0.788, 0.469, 17.526], [-0.794, 3.276, 17.525], [-3.216, -0.924, 17.534], [-4.836, -0.926, 19.666], [-2.413, 3.278, 19.668], [-2.405, 0.467, 19.668], [-4.84, 1.875, 19.669], [-1.597, -0.897, 21.83], [-4.059, 0.458, 21.827], [-4.001, -2.352, 21.829], [-1.6, 1.875, 21.755]]}, "structure_relaxed_in_r2scan": {"lattice_angstrom": [[0.0, 5.61, 0.0], [-4.858, -2.805, 0.0], [-1.586, 0.017, 38.989]], "species": ["Pt", "Pt", "Pt", "Co", "Pt", "Pt", "Pt", "O", "O", "O", "Zn", "Zn", "Zn", "O", "O", "O", "Zn", "Zn", "Zn", "O", "O", "O", "Zn", "Zn", "Zn", "O", "O", "O", "Zn", "Zn", "Zn", "O", "O", "O", "Zn", "Zn", "Zn", "O", "O", "O", "Zn", "Zn", "Zn", "O", "O", "O", "Zn", "Zn", "Zn", "O", "O", "O", "Zn", "Zn", "Zn", "O", "O", "O", "Zn", "Zn", "Zn", "Pt", "Pt", "Pt", "Pt", "Pt", "Pt", "Pt", "Co", "Pt", "Pt", "Pt", "Co", "Pt", "Pt", "Pt", "Co", "Pt", "Pt", "Pt", "Co"], "cartesian_positions_angstrom": [[-4.137, 0.524, -14.839], [-3.958, 3.304, -14.841], [-1.638, 1.765, -14.833], [-1.626, 4.662, -14.818], [-0.667, 0.396, -12.731], [-3.238, -0.788, -12.738], [-0.93, 3.19, -12.731], [-3.218, -0.052, -10.707], [-0.052, 0.014, -10.706], [-1.579, 2.848, -10.706], [-3.236, 1.87, -10.292], [0.004, 1.873, -10.064], [-1.618, 4.676, -10.011], [-3.237, 1.871, -8.247], [-4.856, -0.934, -8.103], [-1.617, 4.676, -8.064], [-1.646, 2.782, -7.508], [-3.243, 0.038, -7.508], [-4.821, 2.794, -7.508], [-3.24, 0.008, -5.534], [0.009, -0.002, -5.535], [-1.624, 2.8, -5.535], [0.001, 1.87, -4.906], [-1.618, 4.675, -4.911], [-3.238, 1.87, -4.891], [0.0, 1.87, -2.929], [-1.619, 4.675, -2.929], [-3.239, 1.87, -2.929], [-3.239, 0.0, -2.296], [0.0, 0.0, -2.296], [-1.619, 2.805, -2.296], [-3.239, 0.0, -0.316], [0.0, 0.0, -0.316], [-1.619, 2.805, -0.316], [0.0, 1.87, 0.316], [-1.619, 4.675, 0.316], [-3.239, 1.87, 0.316], [0.0, 1.87, 2.296], [-1.619, 4.675, 2.296], [-3.239, 1.87, 2.296], [-3.239, 0.0, 2.929], [0.0, 0.0, 2.929], [-1.619, 2.805, 2.929], [-3.244, 0.0, 4.9], [-0.0, 0.01, 4.904], [-1.615, 2.806, 4.901], [-0.0, 1.876, 5.554], [-1.621, 4.678, 5.522], [-3.238, 1.872, 5.522], [-1.624, -0.93, 7.493], [-3.236, 1.871, 7.492], [-4.859, -0.919, 7.535], [-4.858, 2.795, 8.12], [-1.641, 2.822, 8.146], [-3.22, 0.016, 8.152], [-4.854, 2.801, 10.083], [-1.656, 2.826, 10.122], [-3.211, 0.012, 10.13], [-0.009, 1.879, 10.638], [-1.593, 4.687, 10.895], [-3.261, 1.876, 10.902], [-4.867, 1.827, 13.102], [-2.432, 3.234, 13.158], [-2.412, 0.464, 13.157], [-0.016, 1.843, 13.205], [-1.608, -0.956, 15.422], [-4.021, -2.344, 15.437], [-4.022, 0.451, 15.439], [-1.615, 1.849, 15.381], [-3.215, 1.865, 17.61], [-0.789, 0.464, 17.598], [-0.79, 3.265, 17.602], [-3.21, -0.936, 17.569], [-4.828, -0.932, 19.779], [-2.404, 3.275, 19.781], [-2.4, 0.46, 19.778], [-4.834, 1.866, 19.793], [-1.596, -0.908, 21.974], [-4.035, 0.462, 21.976], [-4.001, -2.339, 21.973], [-1.592, 1.878, 21.988]]}}, {"contact_face": "(100)", "contact_strains_percent": [2.5, -1.4], "area_angstrom2": 45.4, "formula": "Co9O45Pt33Zn45", "electron_barrier_eV": 0.9, "hole_barrier_eV": 1.6, "interface_energy_J_per_m2": 1.61, "rough_electron_barrier_at_the_opposite_face_eV": 0.43, "k_mesh": [6, 4, 1], "largest_force_eV_per_angstrom": 0.106, "relaxation_settled": true, "thickest_mixed_layer_angstrom": 0.0, "contact_atoms": 42, "contact_atoms_over_3.6_angstrom_from_the_semiconductors": 30, "structure_from_the_learned_potential": {"lattice_angstrom": [[0.0, 5.61, 0.0], [-8.097, -2.805, 0.0], [-0.523, 0.603, 37.124]], "species": ["Co", "Co", "Co", "Pt", "Pt", "Pt", "Pt", "Pt", "Pt", "Pt", "Pt", "Pt", "O", "O", "O", "O", "Zn", "Zn", "Zn", "O", "Zn", "Zn", "O", "O", "O", "O", "O", "Zn", "Zn", "Zn", "Zn", "Zn", "O", "O", "O", "O", "O", "Zn", "Zn", "Zn", "Zn", "Zn", "O", "O", "O", "O", "O", "Zn", "Zn", "Zn", "Zn", "Zn", "O", "O", "O", "O", "O", "Zn", "Zn", "Zn", "Zn", "Zn", "O", "O", "O", "O", "O", "Zn", "Zn", "Zn", "Zn", "Zn", "O", "O", "O", "O", "O", "Zn", "Zn", "Zn", "Zn", "Zn", "O", "O", "O", "O", "O", "Zn", "Zn", "Zn", "Zn", "Zn", "O", "O", "O", "O", "O", "Zn", "Zn", "Zn", "Zn", "Zn", "Pt", "Pt", "Pt", "Pt", "Pt", "Pt", "Co", "Co", "Pt", "Co", "Pt", "Pt", "Pt", "Pt", "Pt", "Pt", "Pt", "Pt", "Co", "Pt", "Co", "Pt", "Co", "Pt", "Pt", "Pt", "Pt", "Pt", "Pt", "Pt"], "cartesian_positions_angstrom": [[-4.844, 1.344, -14.741], [-2.161, 4.188, -14.727], [-7.527, -1.425, -14.724], [-4.846, -1.317, -14.713], [-7.592, 1.316, -14.678], [-2.091, 1.314, -14.682], [-3.504, 2.755, -12.982], [-6.17, 2.742, -12.968], [-0.729, 0.166, -12.736], [-3.462, -0.061, -12.768], [-0.854, 2.971, -12.734], [-6.217, -0.072, -12.765], [-0.073, -0.012, -10.691], [-1.54, 2.792, -10.695], [-3.256, -0.01, -10.671], [-6.454, -0.01, -10.67], [-3.226, 1.887, -10.186], [-6.491, 1.884, -10.178], [-4.854, -0.987, -10.093], [-4.861, 2.803, -10.715], [-1.657, 4.637, -10.069], [-8.053, -0.972, -10.068], [-3.229, 1.877, -8.184], [-6.486, 1.876, -8.179], [-1.628, 4.672, -8.113], [-8.087, -0.937, -8.111], [-4.857, -0.929, -8.123], [-4.858, 2.794, -7.536], [0.005, 5.599, -7.499], [-1.626, 2.794, -7.5], [-3.245, 0.021, -7.508], [-6.471, 0.019, -7.506], [-6.476, 0.005, -5.532], [-3.24, 0.005, -5.534], [-4.858, 2.803, -5.554], [0.002, -0.0, -5.527], [-1.622, 2.804, -5.528], [0.001, 1.872, -4.906], [-4.858, -0.94, -4.91], [-6.473, 1.872, -4.902], [-1.622, 4.676, -4.906], [-3.244, 1.872, -4.902], [0.0, 1.87, -2.929], [-4.858, -0.935, -2.929], [-6.478, 1.87, -2.929], [-1.619, 4.675, -2.929], [-3.239, 1.87, -2.929], [-6.478, 0.0, -2.296], [-3.239, 0.0, -2.296], [-4.858, 2.805, -2.296], [0.0, 0.0, -2.296], [-1.619, 2.805, -2.296], [-6.478, 0.0, -0.316], [-3.239, 0.0, -0.316], [-4.858, 2.805, -0.316], [0.0, 0.0, -0.316], [-1.619, 2.805, -0.316], [0.0, 1.87, 0.316], [-4.858, -0.935, 0.316], [-6.478, 1.87, 0.316], [-1.619, 4.675, 0.316], [-3.239, 1.87, 0.316], [0.0, 1.87, 2.296], [-4.858, -0.935, 2.296], [-6.478, 1.87, 2.296], [-1.619, 4.675, 2.296], [-3.239, 1.87, 2.296], [-6.478, 0.0, 2.929], [-3.239, 0.0, 2.929], [-4.858, 2.805, 2.929], [0.0, 0.0, 2.929], [-1.619, 2.805, 2.929], [-6.477, 0.001, 4.904], [-3.239, -0.001, 4.906], [-4.859, 2.804, 4.906], [-0.0, -0.003, 4.907], [-1.622, 2.806, 4.904], [-0.001, 1.87, 5.526], [-4.859, -0.937, 5.534], [-6.477, 1.868, 5.541], [-1.622, 4.673, 5.541], [-3.24, 1.868, 5.535], [-8.097, -0.934, 7.5], [-4.862, -0.938, 7.51], [-3.236, 1.867, 7.511], [-1.624, 4.672, 7.519], [-6.474, 1.866, 7.52], [-0.002, 0.006, 8.128], [-4.851, 2.805, 8.143], [-3.249, -0.001, 8.144], [-1.616, 2.796, 8.141], [-6.482, -0.009, 8.141], [-8.098, -2.797, 10.103], [-4.841, 2.8, 10.12], [-3.257, -0.007, 10.121], [-1.607, 2.788, 10.12], [-6.488, -0.018, 10.12], [-6.471, 1.875, 10.76], [-1.629, 4.68, 10.763], [-3.211, 1.863, 10.854], [-4.888, -0.943, 10.866], [-8.096, -0.944, 10.902], [-6.706, -2.19, 13.004], [-1.325, 0.614, 13.012], [-1.306, 3.409, 13.06], [-6.718, 0.606, 13.064], [-3.995, 3.403, 13.05], [-4.032, 0.597, 13.056], [-5.365, 1.992, 14.884], [-2.668, -0.819, 14.885], [-8.062, 2.009, 14.891], [-8.065, -0.823, 14.91], [-2.661, 1.98, 14.908], [-5.372, -0.831, 14.908], [-6.716, -2.231, 16.787], [-4.016, 3.377, 16.786], [-4.016, 0.573, 16.777], [-1.318, 0.572, 16.781], [-1.315, 3.383, 16.777], [-6.716, 0.583, 16.775], [-5.367, 1.999, 18.674], [-5.367, -0.82, 18.656], [-2.665, -0.836, 18.664], [-2.66, 1.976, 18.659], [-8.065, -0.833, 18.666], [-8.07, 1.976, 18.662], [-6.713, -2.232, 20.562], [-4.02, 3.378, 20.562], [-4.01, 0.585, 20.518], [-1.31, 0.566, 20.55], [-1.325, 3.371, 20.549], [-6.723, 0.584, 20.52]]}, "structure_relaxed_in_r2scan": {"lattice_angstrom": [[0.0, 5.61, 0.0], [-8.097, -2.805, 0.0], [-0.598, 0.572, 37.37]], "species": ["Co", "Co", "Co", "Pt", "Pt", "Pt", "Pt", "Pt", "Pt", "Pt", "Pt", "Pt", "O", "O", "O", "O", "Zn", "Zn", "Zn", "O", "Zn", "Zn", "O", "O", "O", "O", "O", "Zn", "Zn", "Zn", "Zn", "Zn", "O", "O", "O", "O", "O", "Zn", "Zn", "Zn", "Zn", "Zn", "O", "O", "O", "O", "O", "Zn", "Zn", "Zn", "Zn", "Zn", "O", "O", "O", "O", "O", "Zn", "Zn", "Zn", "Zn", "Zn", "O", "O", "O", "O", "O", "Zn", "Zn", "Zn", "Zn", "Zn", "O", "O", "O", "O", "O", "Zn", "Zn", "Zn", "Zn", "Zn", "O", "O", "O", "O", "O", "Zn", "Zn", "Zn", "Zn", "Zn", "O", "O", "O", "O", "O", "Zn", "Zn", "Zn", "Zn", "Zn", "Pt", "Pt", "Pt", "Pt", "Pt", "Pt", "Co", "Co", "Pt", "Co", "Pt", "Pt", "Pt", "Pt", "Pt", "Pt", "Pt", "Pt", "Co", "Pt", "Co", "Pt", "Co", "Pt", "Pt", "Pt", "Pt", "Pt", "Pt", "Pt"], "cartesian_positions_angstrom": [[-4.769, 1.372, -14.699], [-2.053, 4.24, -14.691], [-7.47, -1.373, -14.67], [-4.78, -1.292, -14.784], [-7.481, 1.368, -14.75], [-2.03, 1.327, -14.772], [-3.421, 2.79, -13.002], [-6.082, 2.747, -12.911], [-0.678, 0.099, -12.778], [-3.402, -0.017, -12.818], [-0.763, 2.905, -12.798], [-6.135, -0.053, -12.782], [-0.074, -0.011, -10.696], [-1.561, 2.798, -10.722], [-3.265, -0.009, -10.691], [-6.461, -0.009, -10.677], [-3.25, 1.896, -10.207], [-6.513, 1.874, -10.145], [-4.86, -0.97, -10.081], [-4.906, 2.817, -10.72], [-1.665, 4.64, -10.082], [-8.075, -0.963, -10.083], [-3.243, 1.874, -8.199], [-6.498, 1.868, -8.156], [-1.638, 4.668, -8.117], [-8.1, -0.943, -8.116], [-4.865, -0.933, -8.112], [-4.864, 2.79, -7.531], [-0.01, 5.598, -7.496], [-1.638, 2.791, -7.509], [-3.25, 0.022, -7.51], [-6.485, 0.007, -7.497], [-6.482, 0.001, -5.526], [-3.244, 0.004, -5.536], [-4.862, 2.8, -5.55], [-0.005, -0.003, -5.526], [-1.628, 2.801, -5.536], [-0.006, 1.87, -4.902], [-4.861, -0.941, -4.908], [-6.478, 1.871, -4.901], [-1.628, 4.672, -4.904], [-3.247, 1.871, -4.9], [0.0, 1.87, -2.929], [-4.858, -0.935, -2.929], [-6.478, 1.87, -2.929], [-1.619, 4.675, -2.929], [-3.239, 1.87, -2.929], [-6.478, 0.0, -2.296], [-3.239, 0.0, -2.296], [-4.858, 2.805, -2.296], [0.0, 0.0, -2.296], [-1.619, 2.805, -2.296], [-6.478, 0.0, -0.316], [-3.239, 0.0, -0.316], [-4.858, 2.805, -0.316], [0.0, 0.0, -0.316], [-1.619, 2.805, -0.316], [0.0, 1.87, 0.316], [-4.858, -0.935, 0.316], [-6.478, 1.87, 0.316], [-1.619, 4.675, 0.316], [-3.239, 1.87, 0.316], [0.0, 1.87, 2.296], [-4.858, -0.935, 2.296], [-6.478, 1.87, 2.296], [-1.619, 4.675, 2.296], [-3.239, 1.87, 2.296], [-6.478, 0.0, 2.929], [-3.239, 0.0, 2.929], [-4.858, 2.805, 2.929], [0.0, 0.0, 2.929], [-1.619, 2.805, 2.929], [-6.475, 0.001, 4.902], [-3.239, 0.0, 4.904], [-4.857, 2.805, 4.904], [0.0, -0.003, 4.907], [-1.622, 2.806, 4.902], [0.0, 1.873, 5.523], [-4.858, -0.935, 5.536], [-6.474, 1.869, 5.539], [-1.622, 4.674, 5.539], [-3.238, 1.869, 5.537], [-8.096, -0.927, 7.495], [-4.862, -0.936, 7.51], [-3.234, 1.868, 7.511], [-1.628, 4.671, 7.515], [-6.469, 1.866, 7.516], [-0.0, 0.008, 8.112], [-4.847, 2.807, 8.15], [-3.25, 0.001, 8.152], [-1.615, 2.798, 8.149], [-6.481, -0.007, 8.15], [-8.097, -2.797, 10.075], [-4.842, 2.798, 10.118], [-3.254, -0.009, 10.122], [-1.607, 2.788, 10.123], [-6.487, -0.017, 10.124], [-6.479, 1.886, 10.756], [-1.618, 4.688, 10.76], [-3.213, 1.865, 10.876], [-4.884, -0.94, 10.889], [-8.095, -0.956, 10.894], [-6.705, -2.186, 13.009], [-1.326, 0.616, 13.011], [-1.309, 3.407, 13.059], [-6.718, 0.604, 13.056], [-3.999, 3.393, 13.056], [-4.029, 0.588, 13.074], [-5.365, 1.989, 14.903], [-2.664, -0.822, 14.905], [-8.062, 2.006, 14.921], [-8.06, -0.822, 14.916], [-2.657, 1.981, 14.946], [-5.372, -0.832, 14.944], [-6.712, -2.228, 16.862], [-4.014, 3.382, 16.868], [-4.013, 0.575, 16.856], [-1.312, 0.579, 16.859], [-1.315, 3.391, 16.855], [-6.714, 0.582, 16.852], [-5.363, 1.992, 18.771], [-5.367, -0.821, 18.782], [-2.663, -0.836, 18.778], [-2.658, 1.981, 18.778], [-8.062, -0.824, 18.774], [-8.062, 1.98, 18.778], [-6.708, -2.224, 20.739], [-4.016, 3.383, 20.738], [-4.008, 0.584, 20.669], [-1.3, 0.56, 20.694], [-1.321, 3.37, 20.717], [-6.723, 0.59, 20.677]]}}], "notes_on_the_results": {"notes": ["the search could add or remove atoms at the chemical potentials given, as if from a reservoir, and the interface energy includes what that gained; had the two crystals been their only source, with pure elements left over, the same cells would give 1.64 J/m², or less if those elements reacted in turn", "the learned potential has no spin; in r²SCAN the moments were started parallel, and some may have turned over; no other start was tried, though another order may lie lower, and the real crystal may be antiferromagnetic or nonmagnetic"]}, "run_times": ["structure search with the learned potential PET-MAD, 2 runs (81 to 132 atoms): 320 to 587 s each on 16 vCPUs (AMD EPYC).", "r²SCAN relaxation in our DFT code, 2 runs (81 to 132 atoms): 1,156 to 2,623 s each on 16 vCPUs (Intel Xeon).", "r²SCAN single point in our DFT code (81 atoms): 4,957 s on 16 vCPUs (Intel Xeon).", "r²SCAN single point in our DFT code (132 atoms): 1,609 s on 16 vCPUs (Intel Xeon).", "r²SCAN relaxation of the bulk contact, strained and unstrained, in our DFT code, 2 runs (4 atoms): 234 to 296 s each on 4 vCPUs (Intel Xeon)."]}